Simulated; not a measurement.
{"material": "ScIn₃ on O-terminated diamond(001)", "family": "contacts to diamond", "design": {"semiconductor": "diamond", "face": "(001)", "contact": "ScIn3", "termination": "O"}, "name": "ScIn₃ on O-terminated diamond(001)", "semiconductor": "diamond", "semiconductor_face": "(001)", "contact": "ScIn3", "contact_structure": "relaxed from COD 1539387", "contact_space_group": "Pm-3m", "spin": "none, so any magnetic order is left out", "terminating_element": "O", "segregated_element": null, "method": "Periodic cells of alternating semiconductor and contact, each with two interfaces and its own orientation of the contact, which takes the strain. The learned potential PET-MAD chose each cell's endings and arrangement. Our DFT code then relaxed all but the semiconductor's middle in r²SCAN (PAW, 480 eV). A barrier joins r²SCAN's Fermi level to the bulk's HSE06 band edges through the electrostatic potential in that middle, with spin–orbit coupling in the valence edge. It and the interface energy are means of the cell's two interfaces. The interface energy is against the bulk semiconductor and the strained contact, whose strain energy is the learned potential's, at the chemical potentials given, which are in the middle of any range that is left free, and against the pure element for any added atoms. That with no reservoir has each cell at the potentials that favour it least, of those that the two crystals allow. A relaxation has settled once its forces are under 0.12 eV/Å and the next step promises under 0.03 eV, or once they are under 0.35 eV/Å and two steps have gained under 0.03 eV.", "check_against_measurements": {"summary": "This method failed its comparison with measurements on such contacts. Against published hole barriers of 38 contacts on bare or terminated diamond, it was 0.62 eV off (root mean square), and 0.31 eV too high on average. The difference between two contacts or terminations was 0.66 eV off, which ties with the 0.67 eV of predicting none. Compounds and interface energies are unchecked. That comparison came before terminated faces were made to keep their order, and a rerun of most of those cases was no better. The calculated gap is 5.30 eV, against a measured 5.47 (as quoted by Baumann and Nemanich, Journal of Applied Physics 83, 2072, 1998). So these values are this method's, and aren't known to be a real contact's.", "properties": {}}, "notes": ["with one cell, the barrier is that of the arrangement found, and another search could give a different one", "the interface energy includes the added atoms' binding, against their own gas or crystal, so it can be negative", "every interface is clean and at 0 K; the search lets the outer 3 to 4 Å of each crystal mix, which for a reactive metal can take up most or all of the contact, as that may be only 11 Å thick", "the search is short and can miss the lowest arrangement, and the barriers have no image lowering or band bending", "the k-mesh is shifted to leave out the zone's centre, so states at a band's very edge aren't sampled; a negative barrier means that the Fermi level lies in the band, and its size is rough", "VASP supplied the band edges' small steps from the k-mesh to the true extrema, and the spin–orbit shift", "each face has one terminating atom for each of its outer atoms, and the search favoured arrangements that keep that layer on it under the contact"], "electron_barrier_eV": 4.09, "hole_barrier_eV": 1.21, "hse06_band_gap_eV": 5.3, "interface_energy_J_per_m2": -3.62, "interface_energy_with_no_reservoir_J_per_m2": -3.43, "values_are": "means over the cells", "cells_without_a_result": 0, "barrier_standard_error_eV": 0.52, "barrier_standard_error_is": "from the 0.52 eV by which such a contact's cells usually scatter", "chemical_potentials_against_the_elements_eV": {"C": 0.0, "Sc": -0.81, "In": -0.27}, "cells": [{"contact_face": "(110)", "contact_strains_percent": [3.0, -2.8], "area_angstrom2": 57.1, "formula": "C180In25O18Sc10", "electron_barrier_eV": 4.09, "hole_barrier_eV": 1.21, "interface_energy_J_per_m2": -3.62, "rough_electron_barriers_at_the_semiconductors_upper_and_lower_faces_from_the_field_in_its_middle_eV": [3.73, 4.45], "k_mesh": [4, 4, 1], "largest_force_eV_per_angstrom": 0.253, "relaxation_settled": true, "thickest_mixed_layer_angstrom": 0.0, "contact_atoms": 35, "contact_atoms_over_3.6_angstrom_from_the_semiconductors": 28, "structure_from_the_learned_potential": {"lattice_angstrom": [[-7.553, 0.0, 0.0], [-2.518, -7.553, 0.0], [-2.234, 1.329, 35.104]], "species": ["In", "In", "Sc", "Sc", "In", "In", "In", "In", "In", "In", "Sc", "Sc", "O", "O", "O", "O", "O", "O", "O", "O", "O", "C", "C", "C", "C", "C", "C", "C", "C", "C", "C", "C", "C", "C", "C", "C", "C", "C", "C", "C", "C", "C", "C", "C", "C", "C", "C", "C", "C", "C", "C", "C", "C", "C", "C", "C", "C", "C", "C", "C", "C", "C", "C", "C", "C", "C", "C", "C", "C", "C", "C", "C", "C", "C", "C", "C", "C", "C", "C", "C", "C", "C", "C", "C", "C", "C", "C", "C", "C", "C", "C", "C", "C", "C", "C", "C", "C", "C", "C", "C", "C", "C", "C", "C", "C", "C", "C", "C", "C", "C", "C", "C", "C", "C", "C", "C", "C", "C", "C", "C", "C", "C", "C", "C", "C", "C", "C", "C", "C", "C", "C", "C", "C", "C", "C", "C", "C", "C", "C", "C", "C", "C", "C", "C", "C", "C", "C", "C", "C", "C", "C", "C", "C", "C", "C", "C", "C", "C", "C", "C", "C", "C", "C", "C", "C", "C", "C", "C", "C", "C", "C", "C", "C", "C", "C", "C", "C", "C", "C", "C", "C", "C", "C", "C", "C", "C", "C", "C", "C", "C", "C", "C", "C", "C", "C", "C", "C", "C", "C", "C", "C", "O", "O", "O", "O", "O", "O", "O", "O", "O", "Sc", "Sc", "In", "In", "In", "In", "In", "In", "Sc", "Sc", "In", "In", "In", "In", "In", "Sc", "Sc", "In", "In", "In", "In", "In", "In"], "cartesian_positions_angstrom": [[-5.083, -7.306, -13.906], [-7.615, -3.534, -13.874], [-2.557, -5.44, -13.975], [-5.132, -1.61, -13.942], [-7.528, -6.321, -12.485], [-7.699, -0.819, -12.409], [-2.663, -2.645, -12.397], [-5.024, -4.558, -12.305], [-2.504, -5.892, -10.686], [-5.111, -1.067, -10.579], [-7.374, -3.808, -10.217], [-2.044, -0.812, -9.815], [-6.171, -7.201, -9.421], [-8.974, -7.54, -9.302], [-6.226, -2.443, -9.322], [-8.772, -4.985, -9.265], [-1.222, -2.546, -9.256], [-6.237, -4.863, -9.152], [-3.662, -1.844, -9.062], [-3.798, -3.976, -8.759], [-3.743, -6.23, -8.736], [-3.764, -2.691, -8.066], [-6.291, -7.026, -8.046], [-6.328, -0.375, -7.999], [-6.28, -2.096, -8.003], [-3.775, -7.483, -7.981], [-1.25, -2.947, -7.939], [-8.803, -4.631, -7.942], [-6.293, -5.379, -7.928], [-3.786, -5.052, -7.904], [-7.556, -7.527, -7.2], [-5.035, -7.479, -7.146], [-5.026, -2.487, -7.17], [-0.011, -0.043, -7.137], [-7.542, -2.52, -7.144], [-2.519, -2.591, -7.133], [-7.549, -5.027, -7.103], [-2.505, -5.015, -7.086], [-5.051, -5.072, -7.061], [-2.528, -1.259, -6.286], [-4.973, -1.244, -6.258], [-5.063, -3.76, -6.257], [-7.598, -1.27, -6.229], [-2.485, -6.309, -6.247], [-7.615, -6.296, -6.24], [-7.492, -3.771, -6.223], [-2.538, -3.781, -6.182], [-5.018, -6.291, -6.172], [-1.27, -1.262, -5.351], [-6.292, -1.259, -5.362], [-3.762, -1.25, -5.359], [-8.803, -3.772, -5.332], [-6.281, -3.772, -5.338], [-8.82, -6.303, -5.334], [-3.792, -3.773, -5.334], [-6.307, -6.295, -5.34], [-3.761, -6.299, -5.323], [-1.267, -2.517, -4.452], [-6.283, -2.519, -4.455], [-3.779, -2.511, -4.458], [-6.297, -0.002, -4.454], [-8.809, -5.036, -4.447], [-3.776, 0.003, -4.459], [-3.779, -5.034, -4.442], [-1.256, -0.003, -4.447], [-6.296, -5.034, -4.45], [-2.518, -5.036, -3.561], [-2.518, -2.518, -3.561], [-7.553, -5.036, -3.561], [-7.553, -2.518, -3.561], [-7.553, 0.0, -3.561], [-5.036, -5.036, -3.561], [-5.036, -2.518, -3.561], [-5.036, 0.0, -3.561], [-2.518, 0.0, -3.561], [-2.518, -3.777, -2.67], [-2.518, -1.259, -2.67], [-7.553, -3.777, -2.67], [-7.553, -1.259, -2.67], [-2.518, -6.294, -2.67], [-5.036, -3.777, -2.67], [-5.036, -1.259, -2.67], [-7.553, -6.294, -2.67], [-5.036, -6.294, -2.67], [-8.812, -6.294, -1.78], [-1.259, -3.777, -1.78], [-6.294, -6.294, -1.78], [-6.294, -3.777, -1.78], [-6.294, -1.259, -1.78], [-3.777, -6.294, -1.78], [-3.777, -3.777, -1.78], [-3.777, -1.259, -1.78], [-1.259, -1.259, -1.78], [-8.812, -5.036, -0.89], [-1.259, -2.518, -0.89], [-6.294, -5.036, -0.89], [-6.294, -2.518, -0.89], [-6.294, 0.0, -0.89], [-3.777, -5.036, -0.89], [-3.777, -2.518, -0.89], [-3.777, 0.0, -0.89], [-1.259, 0.0, -0.89], [-7.553, -7.553, 0.0], [-7.553, -5.036, 0.0], [-5.036, -7.553, 0.0], [-5.036, -5.036, 0.0], [-5.036, -2.518, 0.0], [-2.518, -7.553, 0.0], [-2.518, -5.036, 0.0], [-2.518, -2.518, 0.0], [-7.553, -2.518, 0.0], [-7.553, -6.294, 0.89], [-7.553, -3.777, 0.89], [-5.036, -6.294, 0.89], [-5.036, -3.777, 0.89], [-5.036, -1.259, 0.89], [-2.518, -6.294, 0.89], [-2.518, -3.777, 0.89], [-2.518, -1.259, 0.89], [-7.553, -1.259, 0.89], [-3.777, -1.259, 1.78], [-6.294, -6.294, 1.78], [-1.259, -1.259, 1.78], [-3.777, -6.294, 1.78], [-3.777, -3.777, 1.78], [-6.294, -1.259, 1.78], [-8.812, -6.294, 1.78], [-8.812, -3.777, 1.78], [-6.294, -3.777, 1.78], [-6.294, -7.553, 2.67], [-6.294, -5.036, 2.67], [-3.777, -7.553, 2.67], [-3.777, -5.036, 2.67], [-3.777, -2.518, 2.67], [-8.812, -7.553, 2.67], [-8.812, -5.036, 2.67], [-1.259, -2.518, 2.67], [-6.294, -2.518, 2.67], [-2.518, -2.518, 3.561], [-2.518, 0.0, 3.561], [-7.553, -2.518, 3.561], [-2.518, -7.553, 3.561], [-2.518, -5.036, 3.561], [-5.036, -2.518, 3.561], [-7.553, -7.553, 3.561], [-7.553, -5.036, 3.561], [-5.036, -5.036, 3.561], [-7.554, -1.27, 4.442], [-2.52, -1.265, 4.442], [-2.517, -6.28, 4.441], [-7.559, -6.287, 4.442], [-5.037, -6.282, 4.441], [-5.036, -1.262, 4.445], [-5.034, -3.786, 4.465], [-2.518, -3.782, 4.464], [-7.556, -3.776, 4.463], [-3.778, -6.279, 5.322], [-1.26, -1.269, 5.323], [-3.78, -1.261, 5.327], [-8.808, -6.286, 5.33], [-6.302, -6.275, 5.325], [-6.294, -1.271, 5.332], [-3.778, -3.788, 5.362], [-8.809, -3.778, 5.364], [-6.299, -3.785, 5.364], [-3.781, -7.544, 6.164], [-8.815, -7.548, 6.175], [-6.3, -7.539, 6.171], [-1.264, -2.518, 6.248], [-3.784, -2.519, 6.239], [-3.772, -5.043, 6.265], [-6.282, -2.524, 6.252], [-8.796, -5.042, 6.266], [-6.31, -5.042, 6.274], [-5.03, -7.544, 7.023], [-2.539, -7.543, 7.027], [-5.038, -0.008, 7.039], [-7.544, -2.5, 7.136], [-2.54, -2.51, 7.137], [-5.061, -5.056, 7.154], [-2.475, -5.053, 7.158], [-5.023, -2.494, 7.168], [-7.559, -5.066, 7.218], [-7.567, -1.19, 7.931], [-2.535, -1.189, 7.939], [-5.043, -6.362, 7.987], [-5.044, -1.19, 7.994], [-2.508, -6.358, 8.001], [-2.52, -3.773, 8.048], [-7.556, -6.411, 8.059], [-5.008, -3.766, 8.077], [-7.548, -3.736, 8.09], [-1.282, -1.144, 8.781], [-6.33, -0.901, 8.802], [-3.776, -6.337, 8.824], [-3.771, -0.869, 8.826], [-6.277, -6.786, 8.881], [-8.829, -6.814, 8.884], [-6.266, -3.796, 8.892], [-3.761, -3.908, 8.933], [-1.259, -3.614, 8.956], [-1.313, -2.234, 9.625], [-3.786, -7.534, 9.637], [-3.784, -5.185, 9.642], [-6.375, -1.514, 9.997], [-3.715, -1.388, 10.085], [-6.233, -4.012, 10.094], [-8.92, -4.267, 10.101], [-6.236, -6.405, 10.181], [-8.855, -6.571, 10.242], [-3.087, -3.017, 10.796], [-7.532, -5.376, 11.129], [-7.284, -0.484, 11.577], [-4.847, -6.93, 13.09], [-4.763, -1.302, 13.223], [-7.33, -3.108, 13.297], [-2.44, -5.016, 13.273], [-7.358, -5.982, 14.587], [-7.338, -0.328, 14.782], [-4.838, -4.077, 14.853], [-2.294, -2.18, 14.683], [-7.364, -3.133, 16.412], [-4.834, -6.937, 16.327], [-4.8, -1.242, 16.368], [-2.289, -5.015, 16.342], [-2.312, -2.196, 18.009], [-7.331, -5.971, 17.897], [-4.818, -4.078, 17.968], [-7.343, -0.311, 17.956], [-4.828, -1.229, 19.577], [-2.272, -5.044, 19.533], [-4.845, -6.915, 19.539], [-7.343, -3.154, 19.608]]}, "structure_relaxed_in_r2scan": {"lattice_angstrom": [[-7.553, 0.0, 0.0], [-2.518, -7.553, 0.0], [-2.306, 1.306, 35.051]], "species": ["In", "In", "Sc", "Sc", "In", "In", "In", "In", "In", "In", "Sc", "Sc", "O", "O", "O", "O", "O", "O", "O", "O", "O", "C", "C", "C", "C", "C", "C", "C", "C", "C", "C", "C", "C", "C", "C", "C", "C", "C", "C", "C", "C", "C", "C", "C", "C", "C", "C", "C", "C", "C", "C", "C", "C", "C", "C", "C", "C", "C", "C", "C", "C", "C", "C", "C", "C", "C", "C", "C", "C", "C", "C", "C", "C", "C", "C", "C", "C", "C", "C", "C", "C", "C", "C", "C", "C", "C", "C", "C", "C", "C", "C", "C", "C", "C", "C", "C", "C", "C", "C", "C", "C", "C", "C", "C", "C", "C", "C", "C", "C", "C", "C", "C", "C", "C", "C", "C", "C", "C", "C", "C", "C", "C", "C", "C", "C", "C", "C", "C", "C", "C", "C", "C", "C", "C", "C", "C", "C", "C", "C", "C", "C", "C", "C", "C", "C", "C", "C", "C", "C", "C", "C", "C", "C", "C", "C", "C", "C", "C", "C", "C", "C", "C", "C", "C", "C", "C", "C", "C", "C", "C", "C", "C", "C", "C", "C", "C", "C", "C", "C", "C", "C", "C", "C", "C", "C", "C", "C", "C", "C", "C", "C", "C", "C", "C", "C", "C", "C", "C", "C", "C", "C", "O", "O", "O", "O", "O", "O", "O", "O", "O", "Sc", "Sc", "In", "In", "In", "In", "In", "In", "Sc", "Sc", "In", "In", "In", "In", "In", "Sc", "Sc", "In", "In", "In", "In", "In", "In"], "cartesian_positions_angstrom": [[-5.041, -7.293, -13.939], [-7.569, -3.524, -13.896], [-2.506, -5.454, -13.79], [-5.073, -1.568, -13.757], [-7.39, -6.274, -12.399], [-7.714, -0.872, -12.357], [-2.6, -2.656, -12.345], [-4.988, -4.531, -12.268], [-2.464, -5.94, -10.651], [-5.101, -1.101, -10.568], [-7.381, -3.799, -10.218], [-2.058, -0.828, -9.812], [-6.18, -7.209, -9.432], [-8.97, -7.54, -9.318], [-6.237, -2.45, -9.324], [-8.778, -4.972, -9.274], [-1.218, -2.541, -9.26], [-6.236, -4.875, -9.185], [-3.67, -1.852, -9.077], [-3.806, -3.972, -8.76], [-3.726, -6.209, -8.755], [-3.763, -2.696, -8.063], [-6.298, -7.035, -8.049], [-6.335, -0.38, -8.004], [-6.29, -2.098, -8.001], [-3.785, -7.478, -7.992], [-1.252, -2.944, -7.939], [-8.808, -4.622, -7.946], [-6.295, -5.388, -7.947], [-3.783, -5.049, -7.912], [-7.56, -7.52, -7.211], [-5.045, -7.476, -7.159], [-5.028, -2.495, -7.171], [-0.018, -0.038, -7.144], [-7.548, -2.527, -7.141], [-2.523, -2.592, -7.138], [-7.552, -5.021, -7.113], [-2.505, -5.017, -7.091], [-5.048, -5.075, -7.073], [-2.531, -1.257, -6.3], [-4.974, -1.238, -6.27], [-5.059, -3.77, -6.249], [-7.605, -1.271, -6.233], [-2.492, -6.306, -6.243], [-7.614, -6.292, -6.245], [-7.493, -3.772, -6.218], [-2.537, -3.784, -6.182], [-5.021, -6.294, -6.178], [-1.28, -1.261, -5.353], [-6.29, -1.254, -5.366], [-3.764, -1.254, -5.364], [-8.803, -3.773, -5.329], [-6.283, -3.774, -5.333], [-8.819, -6.299, -5.338], [-3.787, -3.774, -5.33], [-6.308, -6.295, -5.336], [-3.768, -6.299, -5.327], [-1.264, -2.517, -4.449], [-6.287, -2.514, -4.457], [-3.778, -2.513, -4.454], [-6.295, -0.001, -4.456], [-8.81, -5.035, -4.447], [-3.778, -0.001, -4.455], [-3.778, -5.037, -4.442], [-1.258, -0.002, -4.449], [-6.295, -5.034, -4.446], [-2.518, -5.036, -3.561], [-2.518, -2.518, -3.561], [-7.553, -5.036, -3.561], [-7.553, -2.518, -3.561], [-7.553, 0.0, -3.561], [-5.036, -5.036, -3.561], [-5.036, -2.518, -3.561], [-5.036, 0.0, -3.561], [-2.518, 0.0, -3.561], [-2.518, -3.777, -2.67], [-2.518, -1.259, -2.67], [-7.553, -3.777, -2.67], [-7.553, -1.259, -2.67], [-2.518, -6.294, -2.67], [-5.036, -3.777, -2.67], [-5.036, -1.259, -2.67], [-7.553, -6.294, -2.67], [-5.036, -6.294, -2.67], [-8.812, -6.294, -1.78], [-1.259, -3.777, -1.78], [-6.294, -6.294, -1.78], [-6.294, -3.777, -1.78], [-6.294, -1.259, -1.78], [-3.777, -6.294, -1.78], [-3.777, -3.777, -1.78], [-3.777, -1.259, -1.78], [-1.259, -1.259, -1.78], [-8.812, -5.036, -0.89], [-1.259, -2.518, -0.89], [-6.294, -5.036, -0.89], [-6.294, -2.518, -0.89], [-6.294, 0.0, -0.89], [-3.777, -5.036, -0.89], [-3.777, -2.518, -0.89], [-3.777, 0.0, -0.89], [-1.259, 0.0, -0.89], [-7.553, -7.553, 0.0], [-7.553, -5.036, 0.0], [-5.036, -7.553, 0.0], [-5.036, -5.036, 0.0], [-5.036, -2.518, 0.0], [-2.518, -7.553, 0.0], [-2.518, -5.036, 0.0], [-2.518, -2.518, 0.0], [-7.553, -2.518, 0.0], [-7.553, -6.294, 0.89], [-7.553, -3.777, 0.89], [-5.036, -6.294, 0.89], [-5.036, -3.777, 0.89], [-5.036, -1.259, 0.89], [-2.518, -6.294, 0.89], [-2.518, -3.777, 0.89], [-2.518, -1.259, 0.89], [-7.553, -1.259, 0.89], [-3.777, -1.259, 1.78], [-6.294, -6.294, 1.78], [-1.259, -1.259, 1.78], [-3.777, -6.294, 1.78], [-3.777, -3.777, 1.78], [-6.294, -1.259, 1.78], [-8.812, -6.294, 1.78], [-8.812, -3.777, 1.78], [-6.294, -3.777, 1.78], [-6.294, -7.553, 2.67], [-6.294, -5.036, 2.67], [-3.777, -7.553, 2.67], [-3.777, -5.036, 2.67], [-3.777, -2.518, 2.67], [-8.812, -7.553, 2.67], [-8.812, -5.036, 2.67], [-1.259, -2.518, 2.67], [-6.294, -2.518, 2.67], [-2.518, -2.518, 3.561], [-2.518, 0.0, 3.561], [-7.553, -2.518, 3.561], [-2.518, -7.553, 3.561], [-2.518, -5.036, 3.561], [-5.036, -2.518, 3.561], [-7.553, -7.553, 3.561], [-7.553, -5.036, 3.561], [-5.036, -5.036, 3.561], [-7.552, -1.269, 4.445], [-2.518, -1.268, 4.444], [-2.517, -6.282, 4.444], [-7.554, -6.286, 4.446], [-5.037, -6.281, 4.445], [-5.036, -1.266, 4.445], [-5.035, -3.782, 4.466], [-2.518, -3.78, 4.466], [-7.553, -3.777, 4.465], [-3.776, -6.28, 5.326], [-1.259, -1.268, 5.327], [-3.779, -1.265, 5.329], [-8.81, -6.287, 5.332], [-6.299, -6.285, 5.332], [-6.292, -1.265, 5.333], [-3.778, -3.784, 5.364], [-8.808, -3.778, 5.366], [-6.297, -3.781, 5.367], [-3.779, -7.545, 6.17], [-8.814, -7.549, 6.186], [-6.297, -7.546, 6.18], [-1.262, -2.519, 6.254], [-3.785, -2.518, 6.247], [-3.775, -5.041, 6.265], [-6.283, -2.519, 6.255], [-8.799, -5.045, 6.267], [-6.303, -5.043, 6.271], [-5.025, -7.546, 7.032], [-2.539, -7.545, 7.037], [-5.037, -0.004, 7.049], [-7.539, -2.496, 7.14], [-2.544, -2.509, 7.144], [-5.057, -5.059, 7.158], [-2.48, -5.05, 7.162], [-5.023, -2.499, 7.176], [-7.558, -5.061, 7.208], [-7.56, -1.192, 7.949], [-2.536, -1.188, 7.952], [-5.043, -6.363, 7.995], [-5.035, -1.19, 8.004], [-2.502, -6.359, 8.007], [-2.517, -3.777, 8.059], [-7.558, -6.403, 8.064], [-5.012, -3.777, 8.082], [-7.546, -3.739, 8.099], [-1.28, -1.134, 8.787], [-6.32, -0.906, 8.825], [-3.774, -6.346, 8.832], [-3.767, -0.866, 8.836], [-6.277, -6.772, 8.885], [-8.83, -6.812, 8.891], [-6.268, -3.795, 8.903], [-3.762, -3.918, 8.944], [-1.259, -3.608, 8.972], [-1.325, -2.237, 9.62], [-3.78, -7.538, 9.652], [-3.79, -5.211, 9.66], [-6.372, -1.491, 10.035], [-3.72, -1.383, 10.094], [-6.23, -4.015, 10.105], [-8.917, -4.262, 10.119], [-6.229, -6.419, 10.192], [-8.859, -6.566, 10.245], [-3.084, -3.019, 10.805], [-7.518, -5.367, 11.131], [-7.26, -0.45, 11.613], [-4.893, -6.905, 13.015], [-4.719, -1.347, 13.144], [-7.392, -3.118, 13.265], [-2.431, -4.966, 13.259], [-7.365, -5.982, 14.646], [-7.353, -0.306, 14.682], [-4.861, -4.08, 14.812], [-2.306, -2.176, 14.803], [-7.381, -3.135, 16.391], [-4.849, -6.926, 16.306], [-4.839, -1.22, 16.328], [-2.307, -5.019, 16.357], [-2.333, -2.18, 17.988], [-7.355, -5.976, 17.901], [-4.848, -4.07, 17.97], [-7.359, -0.322, 17.966], [-4.857, -1.238, 19.567], [-2.307, -5.042, 19.539], [-4.847, -6.93, 19.544], [-7.361, -3.166, 19.596]]}}], "notes_on_the_results": {"notes": ["the search could add or remove atoms at the chemical potentials given, as if from a reservoir, and the interface energy includes what that gained; had the two crystals been their only source, with pure elements left over, the same cells would give −3.43 J/m², or less if those elements reacted in turn"]}, "run_times": ["structure search with the learned potential PET-MAD (233 atoms): 1,741 s on 16 vCPUs (AMD EPYC).", "r²SCAN relaxation in our DFT code (233 atoms): 343 s on 16 vCPUs (Intel Xeon).", "r²SCAN single point in our DFT code (233 atoms): 986 s on 16 vCPUs (Intel Xeon)."]}